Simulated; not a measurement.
{"title": "HCl breaking the Si–Ge back bond of (*Ge)₂(*SiH)SiH, on Si(100)-(2×1), with one H on each dimer atom", "sort": "cleavage of a back bond", "process": "chemical etching, by neutral molecules or atoms in a vacuum, with no ions, light or solvent", "equation": "(*Ge)₂(*SiH)SiH + HCl(g) → (*Ge)(*SiH)SiHCl + *GeH", "notation": "A star marks an atom that is bound to the rest of the solid, a dot a dangling bond, and (g) one molecule or atom in the gas.", "surface": "Si(100)-(2×1), with one H on each dimer atom. Ge took the place of two of the Si atoms that bind the reacting atom to the solid.", "molecules": ["HCl, hydrogen chloride"], "series": [{"series": "A molecule breaks one of a surface atom's bonds (the proton's relay: none; the surface: Si(100)-(2×1), with one H on each dimer atom; the site: 1; the bond: to *Ge (a back bond); the atom's end groups: H; the atom's bonds to the solid: 3; the atom's replaced neighbours: 2 Ge)", "what_changes": "the etchant", "here": "HCl"}, {"series": "A molecule breaks one of a surface atom's bonds (the etchant: HCl; the proton's relay: none; the surface: Si(100)-(2×1), with one H on each dimer atom; the site: 1; the atom's end groups: H; the atom's bonds to the solid: 3; the atom's replaced neighbours: 2 Ge; the kind of bond: one to the solid)", "what_changes": "the bond", "here": "to *Ge (a back bond)"}, {"series": "A molecule breaks one of a surface atom's bonds (the etchant: HCl; the proton's relay: none; the surface: Si(100)-(2×1), with one H on each dimer atom; the site: 1; the atom's end groups: H; the atom's bonds to the solid: 3; the kind of bond: one to the solid)", "what_changes": "the atom's replaced neighbours, and where an atom has unlike bonds the one that breaks", "here": "2 Ge, bond to *Ge (a back bond)"}], "method": {"slab": "The slab was cut from the bulk crystal, with 7 atomic layers and an H-capped back. The lowest 2 layers and their H are held. For this record DFT relaxed all but the 32 held atoms of the slab's 80 (Ge₂Si₅₄H₂₄), in a periodic cell of 10.87 by 10.87 Å at 90° (1.18 nm²) that is 25 Å high.", "dft": "Plane-wave PAW DFT, with a cutoff of 510 eV (around which the plane waves fade out), a 2×2 mesh of k-points shifted from Γ by 0.5 and 0.5 of a step, Gaussian smearing of 0.01 eV and a dipole correction. Each gas is one molecule in a box, at the same cutoff. Structures were converged on r²SCAN+rVV10's own forces, to 0.03 eV/Å unless a doubt says otherwise, by our optimiser, in which a learned potential only chooses the next point. Each energy is then a single point with a search for lower electronic states, magnetic ones included. The values in HSE06-D3(BJ), rev-vdW-DF2, RPBE and ωB97M-V are such single points on r²SCAN+rVV10's structures, and not those methods' own minima or saddles. RPBE has no dispersion term, so can put a state that dispersion binds, as it does a large adsorbed molecule, far too high.", "search": "Paths were searched with the potential PET-MAD (PET-MAD-S 1.6, learned from r²SCAN without spin), with D3(BJ) added. From 2 choices of reacting atoms it relaxed 284 poses with the bonds half made, tried to climb from 2 of them to saddles, and drove the bonds from 30 other starts, and found 3 paths, repeats included. 2 of the lowest paths were then tried in DFT. A path, or another reaction altogether, may exist. Beside those counts, a second search from 23 new starts, with another learned potential, offered DFT one further path.", "zero_point_terms": "They are harmonic, from the vibrations of 12 atoms at and around the reacting bonds, with all the others held.", "warnings": "The optimiser's points go through the program's interface for dynamics, which can warn of a trajectory's energy whenever the search jumps to an unrelated structure. A real change of electronic state at a given structure shows against its single point, and is then listed as a doubt."}, "known_errors": ["Where 17 saddles from the same search were set against experiments, mostly for small molecules on silicon and metals, r²SCAN+rVV10's energy from the gas was off by 0.38 eV on average (70% of their mean size), and too low in 16. Against seven measured activation energies of eliminations from silanes, halodisilanes and germanes in the gas, r²SCAN+rVV10 with zero-point terms was off by 0.18 eV on average (8%), and missed our mark on the changes between like reactions (0.28 eV off, or about 100% of their mean size). On those molecules ωB97M-V (7%) and CCSD(T) (5%) met our marks. The highest step of one atom's removal didn't predict the measured activation energies of eight whole etches of Si and SiO₂, and missed our mark. Three of those, all by halogens or their atoms, had a stage for which no path to a stable product was found, and the other five were off by 0.8 eV on average (about 80%).", "In a random 44 steps with a whole barrier, a harder search from another seed moved that by a mean 0.04 eV (3%), and lowered no highest saddle by over 0.05 eV, but in two it found only a barrier 0.3 or 0.5 eV (5 or 48%) higher. Of eight with a partial or stray path, it lowered one by 1.05 eV (75% of those barriers' mean). Of 11 with no barrier, it gave a saddle in one. ", "Energies are electronic ones, extrapolated to no smearing, with no zero-point, thermal or entropy terms and no spin–orbit coupling. They hold for this slab and coverage, and the slab's size wasn't varied for this case."], "doubts": ["This is the flat monohydride, whereas a wafer that was last cleaned in HF is rougher and richer in H."], "reacting_bonds": {"mechanism_searched": "The reacting Si atom gains Cl, and the Ge atom from which it parts gains H.", "where_the_product's_search_began": "directly", "bonds_to_form": ["Si49–Cl81", "Ge48–H82"], "bonds_to_break": ["Cl81–H82", "Si49–Ge48"]}, "outcome": "No path for this step was found, so the barrier is unknown. The search ended thus: “It reacted in another way first.” The product is the lowest that a separate search with the potential found, relaxed by DFT. That was the first search's, and a lower one was then found.", "values": [{"quantity": "barrier", "definition": "No path was found.", "eV": null}, {"quantity": "adsorption energy", "definition": "The energy of the adsorbed complex less that of the reactants apart. It's negative where the gas binds, before it reacts. Only places near the reacting sites were searched.", "eV": {"r²SCAN+rVV10": -0.17, "HSE06-D3(BJ)": -0.22, "rev-vdW-DF2": -0.17, "RPBE": 0.14, "ωB97M-V": -0.19}, "agreement": "The slab's 4 methods with dispersion agree on the sign, and span 0.05 eV, or 29% of r²SCAN+rVV10's value. RPBE, without dispersion, has the opposite sign to r²SCAN+rVV10.", "zero_point_term_to_add_eV": {"r²SCAN+rVV10": 0.03}}, {"quantity": "reaction energy", "definition": "The energy of the surface after the step less that of the reactants apart. It's negative where the step releases energy.", "eV": {"r²SCAN+rVV10": -0.12, "HSE06-D3(BJ)": -0.09, "rev-vdW-DF2": -0.09, "RPBE": 0.31, "ωB97M-V": -0.14}, "agreement": "The slab's 4 methods with dispersion agree on the sign, and span 0.05 eV, or 42% of r²SCAN+rVV10's value. RPBE, without dispersion, has the opposite sign to r²SCAN+rVV10.", "zero_point_term_to_add_eV": {"r²SCAN+rVV10": 0.06}}, {"quantity": "reaction energy to the lowest product found", "definition": "The same equation's energy, to the lowest product found, which was built from another form of it by exchanging the places of unlike groups on one or two atoms, and relaxed by DFT. No path to that product was calculated. This case's series take this value. Its route or site: directly. In it Ge48 is bonded to H82, Si36, Si33 and Si56; Si49 is bonded to H73, Cl81, Si52 and Ge41; Cl81 is bonded to Si49; H82 is bonded to Ge48.", "eV": {"r²SCAN+rVV10": -0.17, "HSE06-D3(BJ)": -0.14, "rev-vdW-DF2": -0.15, "RPBE": 0.27, "ωB97M-V": -0.19}, "agreement": "The slab's 4 methods with dispersion agree on the sign, and span 0.05 eV, or 29% of r²SCAN+rVV10's value. RPBE, without dispersion, has the opposite sign to r²SCAN+rVV10."}], "states": {"about": "All of these are r²SCAN+rVV10's, unless a key names another method. An atom's number is its place in the cell, and a bonded neighbour is any atom within about 1.3 times the sum of the covalent radii, which at a saddle can be a mere contact. Energies count from the surface before the step, with any arriving gas far away. Stiff vibrations are the harmonic ones above 1300 cm⁻¹, of the atoms around the reacting bonds alone. Bader's charges are left out where their basins were doubtful, and on a slab with covalent bonds between like atoms, where their signs can mislead. Löwdin's are on another scale, and are too positive by the electrons that their orbitals miss, as their mean shows. A slab's gap and edges are those of the whole thin slab at its k-points, surface states and underside included, so they aren't the material's own. Those points omit Γ, so they can overstate even the slab's gap, and serve only to compare states. Where a molecule has no bound empty level, its LUMO is a state of its box. The dipole is the whole cell's, and is positive where its positive end is on top.", "in_order": [{"state": "the surface before the step", "is": "a minimum", "lengths_Å": {"Si49–Ge48": 2.39}, "stiff_vibrations_per_cm": [2155, 2159, 2164], "bonded_neighbours_Å": {"Ge48": "Si49 2.39, Si56 2.39, Si36 2.39, Si33 2.41", "Si49": "H73 1.49, Ge48 2.39, Ge41 2.39, Si52 2.40"}, "loewdin_charges_e": {"Ge48": -0.1, "Si49": 0.21, "mean of all atoms": 0.04}, "gap_eV": {"r²SCAN+rVV10": 1.68, "HSE06-D3(BJ)": 2.11}, "band_edges_from_the_vacuum_eV": {"r²SCAN+rVV10": {"highest_filled": -5.21, "lowest_empty": -3.53}, "HSE06-D3(BJ)": {"highest_filled": -5.45, "lowest_empty": -3.34}}, "dipole_e_Å": 0.04}, {"state": "the arriving gas", "is": "a molecule of HCl", "lengths_Å": {"Cl81–H82": 1.28}, "stiff_vibrations_per_cm": [2972], "bonded_neighbours_Å": {"Cl81": "H82 1.28", "H82": "Cl81 1.28"}, "loewdin_charges_e": {"Cl81": -0.19, "H82": 0.28, "mean of all atoms": 0.05}, "homo_lumo_gap_eV": {"r²SCAN+rVV10": 7.77, "HSE06-D3(BJ)": 8.29}}, {"state": "the adsorbed complex", "is": "a minimum off the path, the lowest that was found with the gas whole, which may lie at another site", "energy_eV": -0.17, "lengths_Å": {"Cl81–H82": 1.29, "H82–H73": 1.81, "H82–Si49": 2.9}, "stiff_vibrations_per_cm": [2082, 2159, 2161, 2790], "bonded_neighbours_Å": {"Si49": "H73 1.50, Ge48 2.39, Ge41 2.39, Si52 2.40", "H73": "Si49 1.50", "Cl81": "H82 1.29", "H82": "Cl81 1.29"}, "loewdin_charges_e": {"Si49": 0.2, "H73": -0.08, "Cl81": -0.19, "H82": 0.26, "mean of all atoms": 0.04}, "gap_eV": {"r²SCAN+rVV10": 1.68, "HSE06-D3(BJ)": 2.11}, "dipole_e_Å": -0.04}, {"state": "the surface after the step", "is": "a minimum", "energy_eV": -0.12, "lengths_Å": {"Si49–Cl81": 2.08, "Ge48–H82": 1.53, "Cl81–H82": 2.63, "Si49–Ge48": 3.64}, "stiff_vibrations_per_cm": [2073, 2133, 2152, 2180], "bonded_neighbours_Å": {"Ge48": "H82 1.53, Si36 2.37, Si33 2.37, Si56 2.38", "Si49": "H73 1.50, Cl81 2.08, Si52 2.38, Ge41 2.45", "Cl81": "Si49 2.08", "H82": "Ge48 1.53"}, "loewdin_charges_e": {"Ge48": 0.02, "Si49": 0.5, "Cl81": -0.24, "H82": -0.05, "mean of all atoms": 0.04}, "gap_eV": {"r²SCAN+rVV10": 1.76, "HSE06-D3(BJ)": 2.19}, "band_edges_from_the_vacuum_eV": {"r²SCAN+rVV10": {"highest_filled": -5.44, "lowest_empty": -3.68}, "HSE06-D3(BJ)": {"highest_filled": -5.7, "lowest_empty": -3.5}}, "dipole_e_Å": -0.11}]}, "structures": {"about": "Positions in Å of the reacting groups and the atoms that hold them, with the vacuum along +z. The minima and saddles are r²SCAN+rVV10's. The slab is periodic in its plane, so two bonded atoms may be printed a cell apart.", "the surface before the step": "Si33 -0.02 5.45 12.47; Si36 2.73 2.71 12.23; Ge41 4.15 6.73 13.76; Ge48 1.42 4.01 13.76; Si49 3.25 4.91 15.00; Si52 4.95 3.21 14.96; Si56 0.49 2.17 14.97; H73 2.88 5.27 16.40", "the surface after the step": "Si33 -0.08 5.46 12.39; Si36 2.74 2.72 12.22; Ge41 4.20 6.73 13.89; Ge48 1.30 3.98 13.63; Si49 4.06 5.10 15.72; Si52 5.12 3.09 15.03; Si56 0.48 2.20 14.97; H73 5.12 5.63 16.63; Cl81 2.45 4.99 17.02; H82 2.22 4.92 14.41"}, "run_times": ["r²SCAN+rVV10 relaxation, with the learned potential PET-MAD choosing the steps, 8 runs (80 to 82 atoms): 33 to 154 s each on 16 vCPUs (AMD EPYC, AMD EPYC 9755, Intel Xeon).", "r²SCAN+rVV10 single point, with a search for lower electronic states, 8 runs (80 to 82 atoms): 52 to 130 s each on 16 vCPUs (AMD EPYC, AMD EPYC 9755, Intel Xeon).", "search for the step's paths with the learned potential PET-MAD and D3(BJ), 2 runs (82 atoms): 2,539 to 3,355 s each on 16 vCPUs (AMD EPYC).", "starts for a second search with the learned potential PET-MAD and D3(BJ), 2 runs (82 atoms): 150 to 252 s each on 8 vCPUs (AMD EPYC).", "searches for saddles and their ends with a learned potential, and not DFT, 2 runs (82 atoms): 38 to 46 s each on one shared H100.", "r²SCAN+rVV10 relaxation of a molecule in the DFT code, with the learned potential PET-MAD choosing the steps (2 atoms): 11 s on 8 vCPUs (AMD EPYC).", "r²SCAN+rVV10 single point of a molecule in the DFT code, with a search for lower electronic states (2 atoms): 14 s on 8 vCPUs (AMD EPYC).", "r²SCAN+rVV10 search for saddles and their ends in the DFT code, with the learned potential PET-MAD choosing the steps, 2 runs (82 atoms): 1,445 to 2,269 s each on 16 vCPUs (AMD EPYC, AMD EPYC 9755).", "search for the lowest product with the learned potential PET-MAD and D3(BJ) (82 atoms): 202 s on 16 vCPUs (AMD EPYC).", "rev-vdW-DF2 single point, with a search for lower electronic states, 5 runs (80 to 82 atoms): 43 to 87 s each on 16 vCPUs (AMD EPYC, AMD EPYC 9755, Intel Xeon).", "RPBE single point, with a search for lower electronic states, 5 runs (80 to 82 atoms): 37 to 90 s each on 16 vCPUs (AMD EPYC, Intel Xeon, Intel Xeon 6975P-C).", "HSE06-D3(BJ) single point, with a search for lower electronic states (82 atoms): 15 s on one H100.", "ωB97M-V single point, with a search for lower electronic states (82 atoms): 31 s on one H100.", "rev-vdW-DF2 single point of a molecule in the DFT code, with a search for lower electronic states (2 atoms): 8 s on 8 vCPUs (AMD EPYC).", "RPBE single point of a molecule in the DFT code, with a search for lower electronic states (2 atoms): 5 s on 8 vCPUs (AMD EPYC).", "HSE06-D3(BJ) single point of a molecule in the DFT code, with a search for lower electronic states (2 atoms): 11 s on 8 vCPUs (AMD EPYC).", "ωB97M-V single point of a molecule in the DFT code, with a search for lower electronic states (2 atoms): 29 s on 8 vCPUs (AMD EPYC).", "HSE06-D3(BJ) single point, with a search for lower electronic states (80 atoms): 12 s on one H200.", "ωB97M-V single point, with a search for lower electronic states (80 atoms): 29 s on one H200.", "HSE06-D3(BJ) single point, with a search for lower electronic states, 3 runs (82 atoms): 339 to 707 s each on 16 vCPUs (Intel Xeon).", "ωB97M-V single point, with a search for lower electronic states, 3 runs (82 atoms): 809 to 1,778 s each on 16 vCPUs (AMD EPYC 9R45, Intel Xeon).", "r²SCAN+rVV10 force constants by finite differences in the DFT code, 4 runs (80 to 82 atoms): 705 to 1,308 s each on 16 vCPUs (Intel Xeon, Intel Xeon 6975P-C).", "r²SCAN+rVV10 force constants by finite differences in the DFT code (2 atoms): 21 s on 8 vCPUs (AMD EPYC).", "single points on a second search's paths with the learned potential PET-MAD and D3(BJ) (82 atoms): 36 s on 4 vCPUs (AMD EPYC)."]}